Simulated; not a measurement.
{"formula": "CeNiZn", "space_group": "P-62m", "property": "electric field gradients and quadrupole couplings", "method": {"name": "r²SCAN", "program": "our DFT code", "known_error": "In our tests on 74 crystals, none a known magnet or with a U, 83 quadrupole couplings lay typically 10% from the measured ones, but small ones can be far off, and in four salts with nearly degenerate d orbitals Fe's Mössbauer splittings were mostly 1.6 to 3 times too large."}, "notes": ["The gradients are for atoms at rest. Vzz is the tensor's principal value of largest size. A coupling is the size of eQVzz/h, for the isotope's tabulated quadrupole moment Q (Stone, IAEA, INDC(NDS)-0833, 2021). A site's number counts its element's sites in the structure's order.", "Spin–orbit coupling is left out, which can move the gradients at and beside Ce. In our tests it moved some heavy elements' by next to nothing, and Bi's in Bi₂Se₃ by over half.", "The gradients are those of the magnetic state, whose order, uneven filling of the orbitals or slight distortion can give a site a gradient or an asymmetry that the structure's symmetry forbids. Where it makes a site's atoms differ, the largest is given. An NQR line leaves out the hyperfine field of that order, which would split it.", "The remaining notes are on the crystal's structure and ground state.", "r²SCAN leaves the 4f electron of trivalent Ce at the Fermi level, which can make an insulator a metal. A partly filled 4f shell has several states in r²SCAN, and a calculation can end in one that is up to 0.1 eV per atom above the lowest."], "caution": "Some of these results are doubtful; see the notes after them.", "values": {"sites": {"Ce": {"Vzz_1e21_V_per_m2": null}, "Ni1": {"Vzz_1e21_V_per_m2": 0.21, "asymmetry": 0.0, "isotope": "61Ni", "quadrupole_coupling_size_MHz": 0.819, "highest_NQR_line_MHz": 0.409}, "Ni2": {"Vzz_1e21_V_per_m2": 8.02, "asymmetry": 0.0, "isotope": "61Ni", "quadrupole_coupling_size_MHz": 31.4, "highest_NQR_line_MHz": 15.7}, "Zn": {"Vzz_1e21_V_per_m2": 1.36, "asymmetry": 0.4, "Vzz_axis": "at right angles to c", "isotope": "67Zn", "quadrupole_coupling_size_MHz": 4.01, "highest_NQR_line_MHz": 1.17}}}, "structure": {"cell": {"a": 6.994, "c": 3.826}, "sites": [["Ce", "3f", 0.4177, 0, 0], ["Ni", "1a", 0, 0, 0], ["Ni", "2d", "1/3", "2/3", 0.5], ["Zn", "3g", 0.7676, 0, 0.5]], "relaxed_in": "r²SCAN", "starting_structure": "a calculated one from the Materials Project"}, "ground_state": {"method": "r²SCAN", "program": "our DFT code", "energy_above_hull_meV_per_atom": 27, "magnetic_order": "ferromagnetic"}, "notes_on_the_results": {"notes": ["In 10²¹ V/m², Vzz comes out as +10.6 (asymmetry 0.10) at Ce. That isn't given as a value, since the f shell may be partly filled, and this calculation can't be relied on for which of its orbitals are filled.", "The gradient at Ni1 and Ni2 is less sure than the known error says. In our repeats of gradients over 0.3 × 10²¹ V/m² that passed our other checks, our DFT code's and VASP's sizes differed by over a quarter at 17 of 48 sites of Ni and 12 of 44 of Ir, against 4% of all others.", "At Ni1 and Ni2, a coarser mesh of k-points may change the gradient by up to a quarter, or by 0.04 × 10²¹ V/m² where it is small.", "The remaining notes are on the crystal's structure and ground state.", "DFT often gives a metal weak moments that the real one lacks, so this one's may not be real."]}, "run_times": {"this_property": ["Our DFT code, r²SCAN single point with electric field gradients, 2 runs (9 atoms, spin-polarised): 2.2 min (1,377 k-points) and 4.1 min (3,024 k-points) on 16 vCPUs (AMD EPYC)."]}}